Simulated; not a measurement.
{"formula": "Tl2CdU2Se6", "space_group": "C2/m", "property": "Bader charges", "method": {"name": "r²SCAN+rVV10, with Bader's analysis of the density", "program": "our DFT code", "known_error": "In our tests on over 100 crystals, our DFT code's and VASP's mean charges of an element differed by 0.01 e in the median, and by about 0.3 e at most, in perchlorates, where our DFT code's match a calculation with all the electrons."}, "notes": ["A Bader charge is not an oxidation state: in a salt it's usually smaller, and in an alloy it also counts how the atoms share the space.", "Our own script averages the atoms' charges, and gives any maximum of the density on a bond between two like atoms of a non-metal or metalloid to those atoms.", "Electrons between the atoms, as in an electride, count as an atom's unless the density has a maximum there.", "The values leave out spin–orbit coupling.", "The remaining notes are on the crystal's structure and ground state.", "A partly filled 5f shell has several states in r²SCAN, and a calculation can end in one that is up to 0.1 eV per atom above the lowest, with another gap and another ranking of the magnetic orders.", "The ground state's moments on uranium are the spins alone, without the orbital moments that spin–orbit coupling brings. The real moments on uranium, and their order, may be quite different, or they may vanish.", "r²SCAN puts the filled 5f levels of uranium too high and the empty ones too low, which can close a gap.", "The ground state's band edges weren't searched for again with spin–orbit coupling, so its gap with that may be too wide. The ground state's two gaps alone don't show whether spin–orbit coupling has inverted the bands.", "r²SCAN+rVV10 can give a metal moments that are too large, or that the real one lacks, and can choose the wrong order."], "caution": "The crystal's structure or ground state is in some doubt; see the notes after the results.", "structure": {"cell": {"a": 7.065, "b": 12.294, "c": 8.081, "beta": 106.45}, "sites": [["Tl", "4g", 0, 0.1635, 0], ["Cd", "2c", 0, 0, 0.5], ["U", "4h", 0, 0.3335, 0.5], ["Se", "4i", 0.2691, 0, 0.2978], ["Se", "8j", 0.2391, 0.1717, 0.7086]], "relaxed_in": "r²SCAN+rVV10", "starting_structure": "a calculated one from the Alexandria database"}, "values": {"mean_charges_e": {"Tl": 0.59, "Cd": 0.9, "U": 1.94, "Se": -0.99}, "mean_basin_volumes_Å3": {"Tl": 31.9, "Cd": 18.7, "U": 20.7, "Se": 34.1}}, "ground_state": {"method": "r²SCAN+rVV10", "program": "our DFT code", "energy_above_hull_meV_per_atom": 41, "magnetic_order": "antiferromagnetic", "kind_of_order_is_decided_in_this_method": false}, "repeats": [{"of": "Bader's analysis", "report": ["The program critic2 divided VASP's r²SCAN+rVV10 density of our DFT code's structure among the atoms by Bader's method.", "Bader charges, in e, as each element's mean: Tl +0.59, Cd +0.88, U +1.94 and Se −0.99."]}], "notes_on_the_results": {"notes": ["The basins leave out 2% of the cell, where the density is under 0.001 electrons per bohr³.", "The remaining notes are on the crystal's structure and ground state.", "The magnetic order is undecided, since the lowest states are too close to rank with confidence."]}, "run_times": {"this_property": ["Our DFT code, r²SCAN+rVV10 single point with Bader charges (22 atoms, 147 k-points, spin-polarised): 9.1 min on 16 vCPUs (Intel Xeon)."]}}